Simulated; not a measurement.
{"formula": "Ca2RhSnGe", "space_group": "C2/m", "property": "electric field gradients and quadrupole couplings", "method": {"name": "r²SCAN", "program": "dft", "known_error": "In our tests on 74 crystals, 83 quadrupole couplings of various elements lay typically 10% from the measured ones, and within 25% four times in five, though small ones can be far off."}, "notes": ["The gradients are for atoms at rest. Vzz is the tensor's principal value of largest size. A coupling is the size of eQVzz/h, for the isotope's tabulated quadrupole moment Q (Stone, IAEA, INDC(NDS)-0833, 2021). A site's number counts its element's sites in the structure's order.", "Spin–orbit coupling is left out, which can move the gradients at and beside Sn. In our tests it moved some heavy elements' by next to nothing, and Bi's in Bi₂Se₃ by over half."], "caution": "Some of these results are doubtful; see the notes after them.", "values": {"sites": {"Ca1": {"Vzz_1e21_V_per_m2": -0.88, "asymmetry": 0.18, "Vzz_axis": "at 46° to its shortest bond (to Rh)", "isotope": "43Ca", "quadrupole_coupling_size_MHz": 0.866, "highest_NQR_line_MHz": 0.185}, "Ca2": {"Vzz_1e21_V_per_m2": 0.82, "asymmetry": 0.68, "Vzz_axis": "along b", "isotope": "43Ca", "quadrupole_coupling_size_MHz": 0.81, "highest_NQR_line_MHz": 0.165}, "Rh": {"Vzz_1e21_V_per_m2": -4.87, "asymmetry": 0.53}, "Sn": {"Vzz_1e21_V_per_m2": 12.0, "asymmetry": 0.2}, "Ge": {"Vzz_1e21_V_per_m2": 10.7, "asymmetry": 0.67, "isotope": "73Ge", "quadrupole_coupling_size_MHz": 50.9, "highest_NQR_line_MHz": 8.17}}}, "structure": {"cell": {"a": 11.217, "b": 4.425, "c": 10.855, "beta": 119.25}, "sites": [["Ca", "4i", 0.001, 0, 0.1613], ["Ca", "4i", 0.1897, 0, 0.6165], ["Rh", "4i", 0.269, 0, 0.1129], ["Sn", "4i", 0.4902, 0, 0.6298], ["Ge", "4i", 0.3419, 0, 0.9337]], "relaxed_in": "r²SCAN", "starting_structure": "a calculated one from the Open Quantum Materials Database"}, "ground_state": {"method": "r²SCAN", "program": "dft", "energy_above_hull_meV_per_atom": 35, "magnetic_order": "none"}, "notes_on_the_results": {"notes": ["At Rh, Sn and Ge, a coarser mesh of k-points may change the gradient by up to a quarter, or by 0.04 × 10²¹ V/m² where it is small."]}, "run_times": {"this_property": ["r²SCAN single point with electric field gradients, 2 runs (10 atoms): 32 s (882 k-points) and 46 s (1,920 k-points) on 16 vCPUs (AMD EPYC)."]}}